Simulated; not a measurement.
{"formula": "Cs2PtH4", "space_group": "P4_2/mnm", "property": "band gap under pressure", "method": {"name": "r²SCAN, from cells of slightly less and more volume with the shape and atoms relaxed, at 0 K", "program": "dft", "known_error": "In our tests of r²SCAN on nine mostly stiff crystals without moments, the gap's dE/d ln V was on average 1.0 eV from the measured one and its dE/dP 7 meV per GPa, though a soft crystal's error per GPa can be many times that."}, "notes": ["The slopes leave out spin–orbit coupling, which can change them.", "The remaining notes are on the crystal's structure and ground state.", "The gap in r²SCAN is typically 20 to 30% too narrow, by our tests.", "With spin–orbit coupling a gap in r²SCAN is usually too narrow, so it needn't be nearer the real one than the gap without."], "structure": {"cell": {"a": 6.195, "c": 8.779}, "sites": [["Cs", "4d", 0, 0.5, 0.25], ["Pt", "2a", 0, 0, 0], ["H", "4e", 0, 0, 0.1878], ["H", "4f", 0.1883, 0.1883, 0]], "relaxed_in": "r²SCAN", "starting_structure": "a calculated one from the Materials Project"}, "values": {"gap_slope_with_pressure_meV_per_GPa": 114, "gap_slope_with_log_volume_eV": -1.56, "least_direct_gap_slope_with_log_volume_eV": -1.54, "hydrostatic_bulk_modulus_GPa": 13.7}, "ground_state": {"method": "r²SCAN", "program": "dft", "energy_above_hull_meV_per_atom": 0, "band_gap_eV": 3.61, "band_gap_with_spin_orbit_eV": 3.28, "magnetic_order": "none"}, "notes_on_the_results": {"notes": ["With 2% less and more volume (steps of 0.02 in ln V), and the shape and atoms relaxed, the pressure changes by +0.28 and −0.26 GPa, which is a bulk modulus of 13.7 GPa. Each 1% of volume changes a by 0.27% and c by 0.45%.", "The r²SCAN gap changes by +31 meV when squeezed and by −32 meV when stretched, so dE/d ln V is −1.56 eV and dE/dP is 114.0 meV per GPa.", "The least direct gap changes by +28 meV when squeezed and by −34 meV when stretched, so its dE/d ln V is −1.54 eV and its dE/dP is 112.9 meV per GPa."]}, "run_times": {"this_property": ["r²SCAN relaxation in a fixed cell, 5 runs (14 atoms, 108 k-points): from 6 s (1 step) to 11 s (2 steps) on 16 vCPUs (AMD EPYC), summing to 43 s.", "r²SCAN single point with band energies, 3 runs (14 atoms, 36 k-points, bands at 18 k-points): 8 to 11 s each on 4 vCPUs (AMD EPYC), summing to 29 s.", "Together these used 13 vCPU-minutes."]}}